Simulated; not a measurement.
{"title": "SiH₂Cl₂(g) → SiHCl₂* + H*, at an atom of a step's edge and the lower terrace's nearest (bare Si and bare C) on otherwise H-covered 4H-SiC(000-1) with bilayer steps", "sort": "dissociative adsorption", "process": "epitaxy on 4H-SiC from the vapour, or its doping, pretreatment or contamination", "equation": "SiH₂Cl₂(g) → SiHCl₂* + H*", "surface": "H-covered 4H-SiC(000-1) with bilayer steps: the face that ends in C, with a strip of the top bilayer, four zigzag chains wide, that runs along ⟨11-20⟩ and repeats every eight. The slab is two atomic layers thinner between the strips. The site is at the edge that ends in atoms with one dangling bond each. At the other edge, a top atom of Si is bonded to the lower terrace, and one of C bears two H. The terraces are far narrower than an off-axis wafer's, and only one of the polytype's two sorts of bilayer is on top. Each dangling bond bears H, except at the reacting site. The site is an atom of a step's edge and the lower terrace's nearest (Si and C), which are bare. What it costs to uncover a site isn't counted. In the equation, * marks a group on the surface.", "molecules": ["dichlorosilane"], "series": [{"series": "dissociative adsorption, as the reaction changes (crystal: 4H-SiC; face: (000-1) with bilayer steps; cover of the other sites: H; at an atom of a step's edge and the lower terrace's nearest (bare Si and bare C))", "what_changes": "the reaction", "here": "SiH₂Cl₂(g) → SiHCl₂* + H*"}, {"series": "dissociative adsorption, as the face changes (reaction: SiH₂Cl₂(g) → SiHCl₂* + H*; crystal: 4H-SiC; cover of the other sites: H; site: an atom of a step's edge and the lower terrace's nearest)", "what_changes": "the face", "here": "(000-1) with bilayer steps, at an atom of a step's edge and the lower terrace's nearest (bare Si and bare C)"}, {"series": "dissociative adsorption, as the site changes (reaction: SiH₂Cl₂(g) → SiHCl₂* + H*; crystal: 4H-SiC; face: (000-1) with bilayer steps; cover of the other sites: H)", "what_changes": "the site", "here": "at an atom of a step's edge and the lower terrace's nearest (bare Si and bare C)"}], "method": {"slab": "The slab has 6 atomic layers, and was built at the bulk's r²SCAN+rVV10 lattice constants. Its lowest two layers are held, as is the underside's ending of H. The top's reconstruction and cover were chosen, and weren't tested against others. For this record DFT relaxed all but the 96 held atoms of the slab's 230 (Si₈₀C₈₀H₇₀), in a periodic cell of 12.30 by 21.30 Å at 90° (2.62 nm²) that is 25 Å high.", "dft": "Plane-wave PAW DFT in our DFT code, with a cutoff of 510 eV (around which the plane waves fade out), the single k-point (0.25, 0.25), Gaussian smearing of 0.02 eV and a dipole correction. Each gas is one molecule in a box, at the same cutoff. Structures were converged on r²SCAN+rVV10's own forces, to 0.03 eV/Å unless a doubt says otherwise, by our optimiser, in which a learned potential only chooses the next point. Each energy is then a single point with a search for lower electronic states, magnetic ones included. The values in HSE06-D3(BJ), rev-vdW-DF2 and RPBE are such single points on r²SCAN+rVV10's structures, and not those methods' own minima or saddles. RPBE has no dispersion term, so can put a state that dispersion binds, as it does a large adsorbed molecule, far too high.", "search": "Paths were searched with the potential PET-MAD (PET-MAD-S 1.6, learned from r²SCAN without spin), with D3(BJ) added. From 2 choices of reacting atoms it relaxed 240 poses with the bonds half made, tried to climb from 5 of them to saddles, and drove the bonds from 30 other starts, and found 15 paths, repeats included. The choices were of these sorts: SiHCl₂ goes to the Si atom and H to the C atom; SiHCl₂ goes to the C atom and H to the Si atom. DFT puts this surface lowest with opposed spins on its two bare atoms, but the potential knows no spin and searched on the closed shell's structure, so a radical's route could have been missed. One of the lowest paths was then tried in DFT. A path, or another reaction altogether, may exist.", "zero_point_terms": "They are harmonic, from the vibrations of 15 atoms at and around the reacting bonds, with all the others held. Each is for r²SCAN+rVV10's own states, and needn't suit a method whose value is between others."}, "known_errors": ["This sort of step missed our check against measurements. Against 3 measured activation energies of hydrides' and HCl's sticking on Si(001) and Ge(001), with zero-point terms added and the lowest of our mechanisms for each, r²SCAN+rVV10 was off by 0.33 eV on average (98% of their mean size), and too low in each. On the same structures the error was 0.26 eV (77%) in HSE06-D3(BJ), 0.21 eV (62%) in rev-vdW-DF2, 0.19 eV (57%) in RPBE. An apparent activation energy of sticking is only a rough measure of the saddle's energy from the gas.", "In 94 random steps of this kind, a second search with two to four times the tries found a path more than 0.1 eV lower, or one with no barrier, in 6, where barriers averaged 1.0 eV. Six slower ones hadn't ended, and neither search can find a mechanism that wasn't among its routes.", "On our structures, mostly of non-metals, VASP's single points repeated 133 of r²SCAN+rVV10's barriers to 0.008 eV on average (1% of their mean size), and 159 reaction energies to 0.012 eV (1%). A finer k-mesh moved such values by under 0.01 eV on average (under 1%), and by 0.17 eV at most.", "Energies are electronic ones, extrapolated to no smearing, with no zero-point, thermal or entropy terms and no spin–orbit coupling. They hold for this slab and coverage, and the slab's size wasn't varied for this case."], "reacting_bonds": {"where_the_product's_search_began": "SiHCl₂ goes to the Si atom and H to the C atom", "bonds_to_form": ["Si231–Si19", "H234–C42"], "bonds_to_break": ["Si231–H234"]}, "outcome": "No path for this step was found, so the barrier is unknown. One search ended thus: “The path has a hump, at which no saddle was found.” The product is the lowest that a separate search with the potential found, relaxed by DFT.", "values": [{"quantity": "barrier", "definition": "No path was found.", "eV": null}, {"quantity": "adsorption energy", "definition": "The energy of the adsorbed complex less that of the reactants apart. It's negative where the gas binds, before it reacts. Only places near the reacting sites were searched.", "eV": {"r²SCAN+rVV10": -0.41, "HSE06-D3(BJ)": -0.61, "rev-vdW-DF2": -0.38, "RPBE": 0.17}, "agreement": "The slab's 3 methods with dispersion agree on the sign, and span 0.23 eV, or 56% of r²SCAN+rVV10's value. RPBE, without dispersion, has the opposite sign to r²SCAN+rVV10.", "zero_point_term_to_add_eV": {"r²SCAN+rVV10": 0.01}}, {"quantity": "reaction energy", "definition": "The energy of the surface after the step less that of the reactants apart. It's negative where the step releases energy.", "eV": {"r²SCAN+rVV10": -3.53, "HSE06-D3(BJ)": -4.0, "rev-vdW-DF2": -3.52, "RPBE": -2.68}, "agreement": "The slab's 3 methods with dispersion agree on the sign, and span 0.48 eV, or 14% of r²SCAN+rVV10's value. RPBE, without dispersion, has the same sign as r²SCAN+rVV10.", "zero_point_term_to_add_eV": {"r²SCAN+rVV10": 0.12}}], "states": {"about": "All of these are r²SCAN+rVV10's, unless a key names another method. An atom's number is its place in the cell, and a bonded neighbour is any atom within about 1.3 times the sum of the covalent radii, which at a saddle can be a mere contact. Energies count from the surface before the step, with any arriving gas far away. Stiff vibrations are the harmonic ones above 1300 cm⁻¹, of the atoms around the reacting bonds alone. Atoms' moments are Hirshfeld's. A slab's gap and edges are those of the whole thin slab at its k-points, surface states and underside included, so they aren't the material's own. Those points omit Γ, so they can overstate even the slab's gap, and serve only to compare states. Where a molecule has no bound empty level, its LUMO is a state of its box. The dipole is the whole cell's, and is positive where its positive end is on top.", "in_order": [{"state": "the surface before the step", "is": "a minimum", "stiff_vibrations_per_cm": [3015, 3017], "bonded_neighbours_Å": {"Si19": "C2 1.87, C47 1.87, C3 1.87", "C42": "Si75 1.83, Si74 1.84, Si70 1.84"}, "bader_charges_e": {"Si19": 2.2, "C42": -2.34}, "moments_muB": {"cell": 0.0, "C42": -0.54, "Si19": 0.52}, "gap_eV": {"r²SCAN+rVV10": 0.94, "HSE06-D3(BJ)": 1.42}, "band_edges_from_the_vacuum_eV": {"r²SCAN+rVV10": {"highest_filled": -3.8, "lowest_empty": -2.86}, "HSE06-D3(BJ)": {"highest_filled": -4.03, "lowest_empty": -2.61}}, "dipole_e_Å": 2.48}, {"state": "the arriving gas", "is": "a molecule of SiH₂Cl₂", "lengths_Å": {"Si231–H234": 1.47}, "stiff_vibrations_per_cm": [2268, 2280], "bonded_neighbours_Å": {"Si231": "H234 1.47, H235 1.47, Cl232 2.04, Cl233 2.04", "H234": "Si231 1.47"}, "bader_charges_e": {"Si231": 2.91, "H234": -0.68}, "homo_lumo_gap_eV": {"r²SCAN+rVV10": 7.38, "HSE06-D3(BJ)": 8.03}}, {"state": "the adsorbed complex", "is": "a minimum off the path, the lowest that was found with the gas whole, which may lie at another site", "energy_eV": -0.41, "lengths_Å": {"Si231–H234": 1.47, "H235–C42": 2.37, "Si231–H214": 2.85}, "stiff_vibrations_per_cm": [2231, 2273, 3014, 3015], "bonded_neighbours_Å": {"C42": "Si75 1.84, Si74 1.84, Si70 1.85", "H214": "Si18 1.50", "Si231": "H235 1.47, H234 1.47, Cl232 2.06, Cl233 2.06", "H234": "Si231 1.47", "H235": "Si231 1.47"}, "bader_charges_e": {"C42": -2.3, "H214": -0.71, "Si231": 2.87, "H234": -0.68, "H235": -0.67, "sum over the atoms from the gas": -0.05}, "moments_muB": {"cell": 0.0, "C42": -0.56, "Si19": 0.52}, "gap_eV": {"r²SCAN+rVV10": 0.98, "HSE06-D3(BJ)": 1.51}, "dipole_e_Å": 2.27}, {"state": "the surface after the step", "is": "a minimum", "energy_eV": -3.53, "lengths_Å": {"Si231–Si19": 2.41, "H234–C42": 1.1, "Si231–H234": 2.77}, "stiff_vibrations_per_cm": [2223, 2999, 3017, 3020], "bonded_neighbours_Å": {"Si19": "C3 1.86, C2 1.87, C47 1.89, Si231 2.41", "C42": "H234 1.10, Si75 1.87, Si74 1.87, Si70 1.87", "Si231": "H235 1.48, Cl232 2.08, Cl233 2.08, Si19 2.41", "H234": "C42 1.10"}, "bader_charges_e": {"Si19": 2.5, "C42": -2.19, "Si231": 1.81, "H234": 0.0, "sum over the atoms from the gas": -0.43}, "gap_eV": {"r²SCAN+rVV10": 3.28, "HSE06-D3(BJ)": 3.88}, "band_edges_from_the_vacuum_eV": {"r²SCAN+rVV10": {"highest_filled": -4.8, "lowest_empty": -1.53}, "HSE06-D3(BJ)": {"highest_filled": -5.21, "lowest_empty": -1.33}}, "dipole_e_Å": 2.11}]}, "structures": {"about": "Positions in Å of the reacting groups and the atoms that hold them, with the vacuum along +z. The slab is periodic in its plane, so two bonded atoms may be printed a cell apart. The minima and saddles are r²SCAN+rVV10's.", "the surface before the step": "C2 4.60 9.72 13.12; C3 7.68 9.70 13.12; Si19 6.13 8.87 12.48; C42 4.62 6.23 10.47; C47 6.15 8.89 10.61; Si70 4.61 4.44 10.02; Si74 3.07 7.11 10.01; Si75 6.16 7.11 10.01", "the surface after the step": "C2 4.60 9.74 13.13; C3 7.70 9.74 13.13; Si19 6.16 8.87 12.54; C42 4.61 6.21 10.58; C47 6.15 8.86 10.65; Si70 4.61 4.44 10.00; Si74 3.07 7.10 10.00; Si75 6.15 7.10 10.00; Si231 5.99 6.92 13.95; Cl232 7.39 5.38 14.03; Cl233 6.08 7.82 15.83; H234 4.58 6.19 11.68; H235 4.71 6.18 13.95"}, "run_times": ["relaxations with the learned potential PET-MAD and D3(BJ) (230 atoms): 41 s on 8 vCPUs (Intel Xeon).", "r²SCAN+rVV10 relaxation in our DFT code, with the learned potential PET-MAD choosing the steps, 6 runs (230 to 235 atoms): 83 to 965 s each on 16 vCPUs (AMD EPYC).", "r²SCAN+rVV10 single point in our DFT code, with a search for lower electronic states, 6 runs (230 to 235 atoms): 181 to 511 s each on 16 vCPUs (AMD EPYC, Intel Xeon).", "search for the step's paths with the learned potential PET-MAD and D3(BJ), 2 runs (235 atoms): 3,886 to 7,801 s each on 16 vCPUs (AMD EPYC, Intel Xeon).", "r²SCAN+rVV10 relaxation of a molecule in our DFT code, with the learned potential PET-MAD choosing the steps (5 atoms): 17 s on 8 vCPUs (AMD EPYC).", "r²SCAN+rVV10 single point of a molecule in our DFT code, with a search for lower electronic states (5 atoms): 21 s on 8 vCPUs (AMD EPYC).", "r²SCAN+rVV10 search for saddles and their ends in our DFT code, with the learned potential PET-MAD choosing the steps, 2 runs (235 atoms): 10,919 to 18,477 s each on 16 vCPUs (AMD EPYC).", "search for the lowest product with the learned potential PET-MAD and D3(BJ) (235 atoms): 943 s on 16 vCPUs (AMD EPYC).", "rev-vdW-DF2 single point of a molecule in our DFT code, with a search for lower electronic states (5 atoms): 11 s on 8 vCPUs (AMD EPYC).", "RPBE single point of a molecule in our DFT code, with a search for lower electronic states (5 atoms): 7 s on 8 vCPUs (AMD EPYC).", "HSE06-D3(BJ) single point of a molecule in our DFT code, with a search for lower electronic states (5 atoms): 16 s on 8 vCPUs (AMD EPYC).", "rev-vdW-DF2 single point in our DFT code, with a search for lower electronic states, 4 runs (230 to 235 atoms): 168 to 282 s each on 16 vCPUs (AMD EPYC, Intel Xeon).", "RPBE single point in our DFT code, with a search for lower electronic states, 4 runs (230 to 235 atoms): 132 to 405 s each on 16 vCPUs (AMD EPYC, Intel Xeon).", "HSE06-D3(BJ) single point in our DFT code, with a search for lower electronic states, 4 runs (230 to 235 atoms): 24 to 34 s each on one H200.", "r²SCAN+rVV10 force constants by finite differences in our DFT code, 4 runs (230 to 235 atoms): 2,030 to 7,394 s each on 16 vCPUs (AMD EPYC).", "r²SCAN+rVV10 force constants by finite differences in our DFT code (5 atoms): 58 s on 8 vCPUs (AMD EPYC)."]}